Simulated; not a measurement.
{"formula": "Ti2Co3Ge2", "space_group": "R3m", "property": "plasma frequency and Fermi velocity", "method": {"name": "r²SCAN", "program": "The DFT code and BoltzTraP2 26.3.1", "known_error": "In our tests on 28 metals, its plasma frequencies missed the measured ones by 13% in the median and were mostly too high, most of all in the magnets Fe and FeSn, at 1.7 and 2.6 times the measured."}, "notes": ["BoltzTraP2 interpolated the bands from 213 irreducible k-points. The sums over the Fermi surface are at 300 K, without spin–orbit coupling. The plasma frequency is Drude's, unscreened. All electrons are taken to have one mean free path λ, which isn't calculated. Correlations that make electrons heavier are left out.", "These are the figures of the magnetic order that is given, and can change much with that order.", "The remaining notes are on the crystal's structure and ground state.", "r²SCAN puts the magnetic metals Cr, Fe and Co too low in energy beside many of their compounds, so one that has been made can seem unstable, most of all where that element is among its competing phases.", "r²SCAN can give a metal moments that are too large, or that the real one lacks, and can choose the wrong order."], "structure": {"cell": {"a": 4.026, "c": 19.64}, "sites": [["Ti", "3a", 0, 0, 0], ["Ti", "3a", 0, 0, 0.4886], ["Co", "3a", 0, 0, 0.122], ["Co", "3a", 0, 0, 0.6168], ["Co", "3a", 0, 0, 0.8714], ["Ge", "3a", 0, 0, 0.249], ["Ge", "3a", 0, 0, 0.7421]], "relaxed_in": "r²SCAN", "starting_structure": "a guess, made by putting other elements into another crystal's structure, and relaxing or resizing it with learned potentials"}, "values": {"plasma_frequency_eV": 1.7, "rms_fermi_velocity_1e5_m_per_s": 1.64, "resistivity_times_mean_free_path_1e-16_ohm_m2": 29.8, "lowest_plasma_frequency_eV": 1.68, "highest_plasma_frequency_eV": 1.71, "resistivity_times_mean_free_path_along_best_axis_1e-16_ohm_m2": 29.4, "resistivity_times_mean_free_path_along_worst_axis_1e-16_ohm_m2": 30.5, "spin_polarisation_of_current_percent": 100}, "ground_state": {"method": "r²SCAN", "program": "dft", "energy_above_hull_meV_per_atom": 15, "magnetic_order": "ferromagnetic"}, "notes_on_the_results": {"notes": ["The plasma frequency is 1.71 eV in the ab plane and 1.68 along c, with a root mean square of 1.70.", "The resistivity times λ is 29.4 × 10⁻¹⁶ Ω m² in the ab plane and 30.5 along c, with a harmonic mean of 29.8.", "The mean plasma frequency is 1.70 eV for the majority spin and 0.01 eV for the minority spin, which add in squares. In these sums the two spins have 0.54 and 0.00 states per eV and atom. With one relaxation time, the current's spin polarisation is 100%, in favour of the majority spin."]}, "run_times": {"this_property": ["r²SCAN single point with band energies, 3 runs (7 atoms, 864 k-points, spin-polarised): from 17 s (bands at 98 k-points) to 25 s (bands at 320 k-points) on 16 vCPUs (AMD EPYC), summing to 64 s.", "BoltzTraP2, band interpolation and Boltzmann transport, 2 runs (7 atoms, 8 bands): 4 s (98 irreducible k-points) and 4 s (213 irreducible k-points) on 4 vCPUs (AMD EPYC).", "Together these used 18 vCPU-minutes."]}}